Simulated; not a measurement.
{"formula": "KCeAuSe3", "space_group": "Cmcm", "property": "relaxed structure and formation energy", "method": {"name": "r²SCAN+rVV10", "program": "dft", "known_error": "On compounds with a large volume per atom in our tests, it missed measured formation enthalpies by 0.06 eV per atom and volumes by 1.7% on average. Its competing phases and elements may have used any of our builds. Put on one zero, their energies agreed within 0.13 meV per atom in nine of ten, but about one magnetic run in fifty ended in another state."}, "notes": ["A learned potential took the relaxation's first steps, and DFT finished it. No distortion of lower symmetry was looked for, except any that an order of spins or orbitals brings, so the crystal may be unstable against one.", "The values with spin–orbit coupling rest on a further run, with no atom moved. All the others leave it out.", "The hull is built from a list of measured and predicted phases of these elements, in the same method. Most of those were relaxed by a learned potential and then loosely by DFT, which in a few left the potential's cell as it was.", "In our tests the cohesive energies of 22 transition metals missed by 0.4 eV per atom on average, and a compound carries its elements' errors in proportion.", "A label such as Se1 counts that element's sites, in the structure's order.", "The formation energy is relative to bcc K, fcc Ce, fcc Au and trigonal Se.", "Our list of phases has no other structure of this formula, so none was compared.", "r²SCAN leaves the 4f electron of trivalent Ce at the Fermi level, which can make an insulator a metal. A partly filled 4f shell has several states in r²SCAN, and a calculation can end in one that is up to 0.1 eV per atom above the lowest.", "With spin–orbit coupling a gap in r²SCAN+rVV10 is usually too narrow, so it needn't be nearer the real one than the gap without."], "caution": "Some of these results are doubtful; see the notes after them.", "structure": {"cell": {"a": 4.197, "b": 14.328, "c": 10.762}, "sites": [["K", "4c", 0, 0.2495, 0.25], ["Ce", "4a", 0, 0, 0], ["Au", "4c", 0, 0.5417, 0.25], ["Se", "4c", 0, 0.9271, 0.25], ["Se", "8f", 0, 0.3661, 0.5468]], "relaxed_in": "r²SCAN+rVV10", "before_relaxation": {"source": "a calculated one from the Alexandria database", "space_group": "Cmcm", "cell": {"a": 4.26, "b": 14.821, "c": 10.879}, "sites": [["K", "4c", 0, 0.2489, 0.25], ["Ce", "4a", 0, 0, 0], ["Au", "4c", 0, 0.5397, 0.25], ["Se", "4c", 0, 0.9288, 0.25], ["Se", "8f", 0, 0.3709, 0.5463]]}}, "values": {"formation_energy_eV_per_atom": -1.379, "energy_above_hull_meV_per_atom": 3, "cohesive_energy_eV_per_atom": 4.24, "band_gap_eV": 0.7, "gap_is_direct": false, "least_direct_gap_eV": 0.73, "density_g_per_cm3": 6.29, "volume_Å3_per_atom": 26.96, "magnetic_order": "none", "formation_energy_with_spin_orbit_eV_per_atom": -1.382, "band_gap_with_spin_orbit_eV": 0.58, "least_direct_gap_with_spin_orbit_eV": 0.63, "dimensions_of_bonding": 3, "is_polar": false, "nearest_neighbours_Å": {"Au–Se": 2.55, "Ce–Se": 2.89, "K–Se": 3.3}, "neighbours": {"K": "8 Se (2 at 3.30, 4 at 3.45 and 2 at 3.60 Å)", "Ce": "6 Se at 2.89 Å and 4 Au at 3.46 Å [CeSe₆ octahedron, angles 86 to 94°]", "Au": "4 Se (2 at 2.55 and 2 at 2.66 Å) and 4 Ce at 3.46 Å [AuSe₄ tetrahedron, angles 104 to 118°]", "Se1": "2 Au at 2.66 Å, 2 Ce at 2.89 Å and 2 K at 3.30 Å", "Se2": "1 Au at 2.55 Å, 2 Ce at 2.89 Å and 3 K (2 at 3.45 and 1 at 3.60 Å)"}, "shortest_distances_of_other_pairs_Å": {"K–Au": 3.64}, "lowest_mixture_of_other_formulas": [{"formula": "KCe2Se6", "space_group": "Immm", "share_of_atoms": 0.375, "formation_energy_eV_per_atom": -1.58, "structure_is_by_analogy": true}, {"formula": "KCeSe2", "space_group": "R-3m", "share_of_atoms": 0.333, "formation_energy_eV_per_atom": -2.028, "structure_is_by_analogy": true}, {"formula": "KAuSe2", "space_group": "P4/mbm", "share_of_atoms": 0.167, "formation_energy_eV_per_atom": -0.683, "structure_is_from": "the Materials Project"}, {"formula": "Au", "share_of_atoms": 0.125}], "energy_above_that_mixture_meV_per_atom": 3}, "notes_on_the_results": {"notes": ["Through its 6 Se, Ce shares edges with 2 Ce and 4 Au, and corners with 2 Ce (Ce–Se–Ce 138°). Through its 4 Se, Au shares edges with 4 Ce, and corners with 2 Au (Au–Se–Au 104°). That count leaves out K.", "No moments survive from a start with parallel spins.", "The band gap is indirect, from Γ to the zone-boundary point k = (0.5, 0.5, 0). The least direct gap lies at Γ. Here k is in the reciprocal axes of the conventional cell.", "At its size, the gap in r²SCAN+rVV10 is typically 20 to 40% too narrow, by our tests, and can be under half the real one.", "Its Ce comes out tetravalent, with no moment, which is doubtful in a compound without N, O, F or Cl: in our tests Ce was trivalent in all 30 such compounds that had a gap and a measured structure, though most of their formulas ask for that. So the real crystal, if it exists, may have moments on Ce, and then a narrower gap or none, whatever the method's usual error."]}, "run_times": {"relaxation_and_ground_state": ["The learned potential PET-MAD, first guess at the structure, which DFT may not use (12 atoms): 13 s on 4 vCPUs (AMD EPYC).", "r²SCAN+rVV10 single point, 3 runs (12 atoms): from 14 s (48 k-points) to 26 s (48 k-points, spin-polarised) on 4 vCPUs (Intel Xeon), summing to 61 s.", "r²SCAN+rVV10 single point (12 atoms, 192 k-points): 8 s on 16 vCPUs (Intel Xeon).", "r²SCAN+rVV10 relaxation (12 atoms, 81 k-points, 6 steps): 19 s on 16 vCPUs (Intel Xeon).", "r²SCAN+rVV10 single point with band energies, 2 runs (12 atoms, 80 k-points): 14 s (bands at 24 k-points) and 21 s (bands at 100 k-points) on 16 vCPUs (Intel Xeon).", "r²SCAN+rVV10+SOC single point with band energies, 2 runs (12 atoms, 48 k-points): 24 s (bands at 11 k-points) and 32 s (with a search for the band edges over many further k-points) on 16 vCPUs (Intel Xeon).", "Together these used 36 vCPU-minutes."]}}